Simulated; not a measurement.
{"formula": "Ca2LaSn", "space_group": "P4/mmm", "property": "magnetic ground state among collinear orders", "method": {"name": "r²SCAN", "program": "dft", "known_error": "On metals with no moment on V to Ni or in an f shell in our tests, it told rightly whether a magnet has a net moment or is an antiferromagnet in 4 of 7, gave moments to 7 of 18 that have no magnetic order, and made weak magnets' moments several times too large. Its competing phases and elements may have used any of our builds. Put on one zero, their energies agreed within 0.13 meV per atom in nine of ten, but about one magnetic run in fifty ended in another state."}, "notes": ["The moments are spins alone, and a site's is that within a sphere whose radius is about 0.4 of its atom's shortest bond.", "The values with spin–orbit coupling rest on a further run, with no atom moved and the spins started along c. All the others leave it out."], "caution": "Some of these results are doubtful; see the notes after them.", "structure": {"cell": {"a": 4.982, "c": 5.23}, "sites": [["Ca", "2e", 0, 0.5, 0.5], ["La", "1a", 0, 0, 0], ["Sn", "1c", 0.5, 0.5, 0]], "relaxed_in": "r²SCAN", "starting_structure": "a calculated one from the Alexandria database"}, "values": {"magnetic_order": "antiferromagnetic", "kind_of_order_is_decided_in_this_method": true, "net_moment_μB_per_formula_unit": 0.0, "site_moments_μB": {"La": [0.3, -0.3]}, "with_spin_orbit": {"sizes_of_spin_moments_μB": {"La": 0.27}}, "without_it_on_the_same_k_points": {"sizes_of_spin_moments_μB": {"La": 0.27}}, "list_of_orders": [{"order": "the ground state's order (spins opposed in all of the La–La pairs at 4.98 Å and all at 5.23 Å)", "energy_meV_per_magnetic_atom": -16.9}, {"order": "spins opposed in none of the La–La pairs at 4.98 Å and all at 5.23 Å", "energy_meV_per_magnetic_atom": -11.8}, {"order": "no moments", "energy_meV_per_magnetic_atom": 0}]}, "ground_state": {"method": "r²SCAN", "program": "dft", "energy_above_hull_meV_per_atom": 94}, "notes_on_the_results": {"notes": ["By their coarse meshes of k-points, the list's energies can be several meV off.", "Spins are opposed in all of the La–La pairs at 4.98 Å and in all at 5.23 Å. The spins form alternating (111) layers, 2.9 Å apart. Only some starts reach its moments, and DFT often gives such a metal moments that the real one lacks, so this one's may not be real.", "This is the lowest state found from seven collinear starts. The list's distances and energies, per La, are from rougher runs with fewer k-points, on the structure relaxed from parallel spins. With the full k-points, and relaxed only where that promised a gain, this state lies 18.5 meV per La below the state without moments. Relaxing this order promised next to no gain, so its structure is the one to which the parallel start relaxed."]}}